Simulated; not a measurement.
{"formula": "LuVO4", "space_group": "I4_1/amd", "property": "the band gap in LAK, TASK, mTASK or HLE17, semilocal stand-ins for a hybrid", "method": {"name": "a meta-GGA made for gaps, starting from the crystal as relaxed in r²SCAN", "program": "VASP 6.6.1", "settings": {"functional": "mTASK"}, "run_in": "mTASK", "in_general": "Each meta-GGA is self-consistent on the ground state's structure and magnetic order, without spin–orbit coupling. In our tests against measured gaps, mean errors for s–p semiconductors and wide-gap insulators were: TASK +0.1 and −0.5 eV, mTASK +0.4 and +0.5, LAK −0.2 and −2.4, HLE17 −0.3 and −1.7, and r²SCAN −0.6 and −2.5. All were low for oxides with empty d shells, and TASK averaged −0.7 in oxides and fluorides. VASP gives the levels, and our own scripts find the band edges. Any check in GPAW calls Libxc through a wrapper of our own for LAK and HLE17, and makes some of its PAW files afresh."}, "values": {"band_gap_in_mTASK_in_eV": 4.09, "excess_of_the_least_direct_gap_over_the_band_gap_in_mTASK_in_eV": 0}, "structure": {"origin_choice": 2, "cell": {"a": 7.016, "c": 6.215}, "sites": [["Lu", "4a", 0, 0.75, 0.125], ["V", "4b", 0, 0.25, 0.375], ["O", "16h", 0, 0.0631, 0.1996]], "relaxed_in": "r²SCAN", "starting_structure": "a measured one from the Crystallography Open Database"}, "notes_on_the_results": {"notes": ["Band gap in mTASK, by VASP, on the structure that r²SCAN gave: 4.09 eV, direct, at Γ.", "Band gap in r²SCAN itself, by our DFT code in the ground state: 3.32 eV, direct, at Γ."]}, "run_times": {"this_calculation": ["VASP, mTASK ground state and band-edge search (12 atoms, 4×4×4 k-mesh): 2.9 min on 16 vCPUs (Intel Xeon)."]}}